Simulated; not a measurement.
{"formula": "BiAlRuO6", "space_group": "P4_2nm", "property": "orbital make-up of the electronic states", "method": {"name": "r²SCAN, with Löwdin's projections of the states", "program": "our DFT code", "known_error": "In our tests on 61 crystals, our DFT code and VASP agreed within 0.05 eV on a centre and 1 point on a share nine times in ten, but another choice of orbitals often changes a share by 10 to 60% of itself, and typically moves a centre by 0.1 eV, or by 0.3 for an early metal's d and 0.7 for a metal's p."}, "notes": ["Our DFT code projects the states on free atoms' orbitals, made orthogonal by Löwdin's method, and our own script averages over energy, so counts and shares are approximate.", "A shell's centre is the mean energy of the middle 80% of its filled states, over all its element's atoms, and its marks are the means around their 10% and 90% points. Its count includes its share of the bonds, so a formally empty shell has one too.", "What a shell has below the lowest energy that is counted, as in the 2s bands of N, O and F, is left out, so its count can be short.", "Energies are from the valence-band top, and states are counted down to −12 eV, or −17 for Bi 6s. A shell may have gaps between its marks, so its centre is a mean and needn't be a level. Weight in a distant band can pull a mark far out, and the centre too.", "The shares of the highest filled and the lowest empty state are means over any states that are degenerate with them. Those within 0.3 eV can differ, since a flatter band nearby can outweigh that state.", "The rest of the states lies in shells that aren't named, such as most elements' outer s, or in no orbital, as between the atoms. Most metals' empty p shells aren't projected on, so their neighbours' counts and shares take in part of that weight.", "These states are calculated without spin–orbit coupling, which would split Bi 6p.", "The remaining notes are on the crystal's structure and ground state.", "The magnetic orders were compared without spin–orbit coupling, which is strong on Ru, and can change which is lowest.", "r²SCAN can choose the wrong magnetic order, or give one to a crystal that really has none."], "caution": "The crystal's structure or ground state is in some doubt; see the notes after the results.", "values": {"filled_shells": {"Bi 6s": {"electrons_per_atom": 1.2, "centre_eV": -9.47, "lower_mark_eV": -10.5, "upper_mark_eV": -2.3}, "Bi 6p": {"electrons_per_atom": 1.1, "centre_eV": -5.36, "lower_mark_eV": -7.2, "upper_mark_eV": -2.6}, "Al 3p": {"electrons_per_atom": 0.6, "centre_eV": -5.03, "lower_mark_eV": -6.9, "upper_mark_eV": -2.5}, "Ru 4d": {"electrons_per_atom": 5.8, "centre_eV": -3.54, "lower_mark_eV": -6.8, "upper_mark_eV": -0.3}, "O 2p": {"electrons_per_atom": 4.9, "centre_eV": -3.79, "lower_mark_eV": -6.7, "upper_mark_eV": -1.5}}, "shares_within_0.3_eV_of_the_valence_band_top_percent": {"Ru 4d": 61, "O 2p": 30, "Bi 6s": 5, "Bi 6p": 1, "Al 3p": 1, "the rest": 3}, "shares_within_0.3_eV_of_the_conduction_band_bottom_percent": {"Ru 4d": 47, "O 2p": 37, "Bi 6s": 9, "Bi 6p": 1, "Al 3p": 1, "the rest": 5}, "shares_of_the_highest_filled_state_percent": {"Ru 4d": 65, "O 2p": 26, "Bi 6s": 4, "Al 3p": 1, "Bi 6p": 1, "the rest": 4}, "shares_of_the_lowest_empty_state_percent": {"O 2p": 43, "Bi 6s": 23, "Ru 4d": 20, "Al 3p": 2, "the rest": 11}}, "structure": {"cell": {"a": 4.628, "c": 9.343}, "sites": [["Bi", "2a", 0, 0, 0], ["Al", "2a", 0, 0, 0.3321], ["Ru", "2a", 0, 0, 0.6661], ["O", "4c", 0.177, 0.177, 0.4933], ["O", "4c", 0.1995, 0.1995, 0.1801], ["O", "4c", 0.2031, 0.2031, 0.82]], "relaxed_in": "r²SCAN", "starting_structure": "a calculated one from the Alexandria database"}, "ground_state": {"method": "r²SCAN", "program": "our DFT code", "energy_above_hull_meV_per_atom": 53, "magnetic_order": "antiferromagnetic"}, "notes_on_the_results": {"notes": ["The remaining notes are on the crystal's structure and ground state.", "The ground state's band edges weren't searched for again with spin–orbit coupling, so its gap with that may be too wide.", "Without a U, the gap in r²SCAN of a compound with moments on an open d shell can be several times too narrow."]}, "run_times": {"this_property": ["Our DFT code, r²SCAN single point with density of states (36 atoms, 5×5×5 k-mesh, 9×9×9 k-mesh for the density of states, spin-polarised): 1.9 min on 16 vCPUs (AMD EPYC)."]}}